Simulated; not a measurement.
{"formula": "AgCuAl2S4", "space_group": "I-42m", "property": "Raman spectrum", "method": {"name": "harmonic modes at Γ, from force constants, Born charges and Raman tensors by perturbation theory in r²SCAN, with Placzek's formula for a powder's areas at 532 nm and 300 K, off resonance", "program": "The DFT code, with our own scripts for the modes, their symmetries and their areas", "known_error": "In our tests on 40 insulators, half of 110 measured Raman lines were met within 1.4%, and nine in ten within 7%; the line of largest area was the one that is measured strongest in 8 of 10 crystals (whose spectra we took from memory), and no efficiency was set against a measured one."}, "notes": ["Strongest means of largest area. Widths aren't calculated, and a narrow line may stand taller.", "Only a few kinds of bond are examined in naming a mode's motion, so it may also stretch others.", "Copper's filled 3d levels lie too high in r²SCAN, which often makes the gap far too narrow, so the electrons' response may be several times too large.", "Stability away from Γ wasn't calculated.", "The remaining notes are on the crystal's structure and ground state.", "r²SCAN puts Cu's and Ag's filled d levels too high, so such a compound's gap is typically 0.6 to 1.1 eV too narrow, and can close."], "caution": "Some of these results are doubtful; see the notes after them.", "values": {"lines_allowed_by_symmetry": 14, "strongest_line_cm-1": 331, "strongest_line_percent_of_area": 50, "strongest_line_efficiency_1e-9_per_cm_per_sr": 710, "total_efficiency_1e-9_per_cm_per_sr": 1400, "lines": [{"frequency_cm-1": 71, "symmetry": "E", "area_percent_of_strongest": 8, "kinetic_energy_and_motion": "Ag 59%, S 20%, Al 16%"}, {"frequency_cm-1": 74, "symmetry": "B2", "area_percent_of_strongest": 4, "kinetic_energy_and_motion": "Ag 52%, Cu 35%"}, {"frequency_cm-1": 98, "symmetry": "E", "area_percent_of_strongest": 10, "kinetic_energy_and_motion": "Cu 67%, S 17%, Al 16%"}, {"frequency_cm-1": 172, "symmetry": "B1", "area_percent_of_strongest": "<1", "kinetic_energy_and_motion": "Al 58%, S 42%"}, {"frequency_cm-1": 176, "symmetry": "B2", "area_percent_of_strongest": 6, "kinetic_energy_and_motion": "Cu 41%, S 32%; stretches Cu–S"}, {"frequency_cm-1": 237, "symmetry": "E", "area_percent_of_strongest": 40, "kinetic_energy_and_motion": "S 84%"}, {"frequency_cm-1": 245, "symmetry": "E", "area_percent_of_strongest": 28, "kinetic_energy_and_motion": "S 66%, Al 26%; stretches Cu–S"}, {"frequency_cm-1": 274, "symmetry": "A1", "area_percent_of_strongest": 2, "kinetic_energy_and_motion": "S 100%"}, {"frequency_cm-1": 313, "symmetry": "B2", "area_percent_of_strongest": 2, "kinetic_energy_and_motion": "S 89%; stretches Cu–S"}, {"frequency_cm-1": 331, "symmetry": "A1", "area_percent_of_strongest": 100, "kinetic_energy_and_motion": "S 100%"}, {"frequency_cm-1": 406, "symmetry": "B1", "area_percent_of_strongest": "<1", "kinetic_energy_and_motion": "S 58%, Al 42%; stretches Al–S"}, {"frequency_cm-1": 408, "symmetry": "E", "area_percent_of_strongest": "<1", "kinetic_energy_and_motion": "Al 68%, S 32%; stretches Al–S"}, {"frequency_cm-1": 411, "symmetry": "E", "area_percent_of_strongest": 1, "kinetic_energy_and_motion": "Al 54%, S 46%; stretches Al–S"}, {"frequency_cm-1": 453, "symmetry": "B2", "area_percent_of_strongest": "<1", "kinetic_energy_and_motion": "Al 69%, S 31%; stretches Al–S"}], "optical_modes_by_where_symmetry_allows_them": {"Raman": "2A1 + 2B1", "Raman and infrared": "4B2 + 6E", "neither Raman nor infrared": "A2"}, "mean_electronic_permittivity": 5.64}, "structure": {"cell": {"a": 5.307, "c": 11.192}, "sites": [["Ag", "2a", 0, 0, 0], ["Cu", "2b", 0, 0, 0.5], ["Al", "4d", 0, 0.5, 0.25], ["S", "8i", 0.2329, 0.2329, 0.3651]], "relaxed_in": "r²SCAN", "starting_structure": "a calculated one from the Alexandria database"}, "ground_state": {"method": "r²SCAN", "program": "dft", "energy_above_hull_meV_per_atom": 39, "magnetic_order": "none"}, "notes_on_the_results": {"notes": ["In the vibration at 331 cm⁻¹, with the largest move of an atom taken as 0.1 Å, the first-order changes of length include +0.06 Å for Al–S (2.28 Å long), −0.08 Å for Cu–S (2.31 Å long) and −0.05 Å for Ag–S (2.51 Å long).", "With a least direct gap of only 1.82 eV in r²SCAN, the Raman strengths are rough, and in our test a gap of 1.2 eV gave ZnO the wrong strongest line. They grow fast as a gap narrows, so any error in the gap shows in them, and a laser of 2.33 eV that is near the real gap, or above it, gives other strengths, by resonance.", "Polar modes are given at their transverse frequencies, with only the Raman area that is scattered within about 15 cm⁻¹ of those. Their longitudinal and oblique waves scatter at other frequencies, up to 495 cm⁻¹, and are left out of the lines, the total and the shares."]}, "run_times": {"this_property": ["r²SCAN DFPT Γ-point phonons, permittivity and Born charges with their ground state (8 atoms, 5×5×5 k-mesh, further k-points of its own for the field's response): 32 s on 16 vCPUs (AMD EPYC).", "r²SCAN DFPT Raman tensors and χ⁽²⁾ with their ground state (8 atoms, 5×5×5 k-mesh, 7×7×7 k-mesh for the density and further k-points of its own for the field's response): 2.2 min on 16 vCPUs (AMD EPYC).", "Together these used 44 vCPU-minutes."]}}